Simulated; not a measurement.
{"formula": "KBr", "space_group": "Fm-3m", "property": "sound speeds, the Debye temperature, and rough estimates of the thermal conductivity", "method": {"name": "Christoffel's equation for sound, starting from the crystal as relaxed in rVV10", "program": "VASP 6.6.1", "run_in": "rVV10", "by_quantity": ["Debye temperature, longitudinal speed of sound, transverse speed of sound: rVV10, from the elastic constants"], "in_general": "The elastic constants, from strained cells in the ground state's own method, give the speeds and the Debye temperature. Cahill's model gives the conductivity of a glass, and Slack's formula a rough one for the crystal, with no scattering calculated and the anharmonicity guessed from Poisson's ratio. In our test on 51 measured crystals, with r²SCAN's elastic constants, Slack's was typically off by a factor of 2.6, either way. The ground state's own program gives the stresses. Our own scripts fit the elastic constants to them, and apply the published formulas."}, "values": {"longitudinal_sound_speed_of_a_polycrystal_in_km/s": 3.25, "shear_sound_speed_of_a_polycrystal_in_km/s": 1.78, "Debye_mean_of_the_sound_speeds_in_km/s": 1.87, "highest_sound_speed_in_any_direction_in_km/s": 3.98, "lowest_sound_speed_in_any_direction_in_km/s": 1.3, "acoustic_impedance_of_a_polycrystal_in_MRayl": 9.1, "Debye_temperature_from_the_elastic_constants_in_K": 170, "least_lattice_thermal_conductivity_at_300_K_by_Cahill's_model_in_W/(m_K)": 0.34, "lattice_thermal_conductivity_at_300_K_by_Slack's_formula_in_W/(m_K)": 2.2}, "structure": {"cell": {"a": 6.554}, "sites": [["K", "4a", 0, 0, 0], ["Br", "4b", 0.5, 0.5, 0.5]], "relaxed_in": "rVV10", "starting_structure": "a measured one from the Crystallography Open Database"}, "notes_on_the_results": {"notes": ["Sound, from the elastic constants by VASP's rVV10: in a polycrystal 3.25 km/s lengthwise and 1.78 in shear, from a bulk modulus of 17.8 GPa, a shear modulus of 8.8 GPa and a density of 2.81 g/cm³. Its acoustic impedance is 9.1 MRayl.", "The three waves' speeds in km/s are 3.98, 1.30 and 1.30 along a. Over all directions they range from 1.30 to 3.98.", "Debye temperature: 170 K, from a mean speed of 1.87 km/s, which is over the single crystal's directions and weights the slowest waves most.", "Cahill's model gives 0.34 W/(m K) at 300 K for the conductivity that its lattice would have as a glass, which is roughly the least that it could have.", "Slack's formula gives 2.2 W/(m K) at 300 K, for 2 atoms in the primitive cell and a Grüneisen parameter of 1.69, which is only guessed from Poisson's ratio, 0.29. No scattering of phonons was calculated."]}, "run_times": {"this_calculation": ["The learned potential PET-OMat, finite-difference Hessian to precondition DFT's relaxation, 2 runs (2 atoms): 1 s each on 4 vCPUs (AMD EPYC).", "VASP, rVV10 relaxation in a fixed cell for the elastic constants, 2 runs (2 atoms, 7×7×7 k-mesh, 1 step): 19 to 34 s each on 16 vCPUs.", "Together these used 14 vCPU-minutes."]}}